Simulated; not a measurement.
{"step": "CH2NH2* → CHNH2* + H*", "face": "CoSi₂(111)", "about": "Part of a network of reactions for the thermal atomic layer deposition of CoSi2 on itself. The slab was cut from the crystal at rev-vdW-DF2's lattice (a = 5.349 Å), and is 10.7 Å thick, with its lowest 50% of atoms held and Si outermost. In rev-vdW-DF2 it had the lowest surface energy of 18 endings of 9 low-index faces that aren't polar, each in its smallest cell, at chemical potentials midway between those of the film's equilibria with its two neighbouring solids. In rev-vdW-DF2's tests of this slab with Cl, CO and an adatom, a finer k-mesh than the energies' moved an energy of adsorption by up to 0.02 eV (1.6%), a wider cell (where the site was the same) by 0.01 eV (1.2%), and more held layers by 0.09 eV (7.5%), where the percentages are of those energies' mean size.", "method": "Plane-wave PAW DFT in our DFT code. rev-vdW-DF2 made the structures and vibrations, from starts that learned potentials proposed, and r²SCAN+rVV10, optB88-vdW and RPBE are single points on those structures. optB88-vdW is close kin to rev-vdW-DF2, so their agreement shows little, and RPBE has no dispersion, so it binds large fragments too weakly. A star marks what is adsorbed. Each fragment is alone in its cell on a clean face, where a film that grows is crowded and rough. Energies are electronic, with no zero-point energy unless they say so. The slab is Co36Si72, with its lowest 54 atoms held, in a cell of 1.12 nm² by 27.5 Å, with a dipole correction. Its k-mesh is 2×2 shifted for structures and 3×3 shifted for energies, which are extrapolated from a Gaussian smearing of 0.2 eV. Each energy had a search for lower electronic states. rev-vdW-DF2's also tested for a magnet, and the other methods have spin only where it found one. Wavenumbers are with the slab held still, so by the reduced mass the stretch of a bond to one of its atoms is too low, by up to about half where that atom is much the lighter. Reactants and products are each at their lowest found, and apart, from runs that aren't among those timed here. Atoms count as bonded within 1.22 times the sum of their covalent radii plus 0.1 Å, and hollows of different stacking aren't told apart.", "search": "The learned potential PET-MAD began 18 scans and 40 guesses with the bonds half made, and refined the lowest, which it also tried at 24 other places. Another learned potential climbed from 32 copies of the lowest tops. DFT tried 3 of the lowest paths, and a lower one may exist. Moves between sites and conformers are taken to be faster than the step. One calculator jumped between all these structures, which is the likely cause of any warning on its trajectory's energy.", "known_errors": ["Against 15 barriers of small molecules on Ru, Rh, Ir and NiAl, derived from measurements (three are those of functionals that match molecular beams, one of them RPBE), the mean absolute error was 0.41 eV (46% of the mean size) in rev-vdW-DF2, 0.50 (55%) in r²SCAN+rVV10, 0.35 (39%) in optB88-vdW and 0.16 (18%) in RPBE. On average rev-vdW-DF2 put the 7 from the gas 0.56 eV (77%) too low, the 5 splittings on the surface 0.29 eV (31%) too low and the 3 recombinations 0.28 eV (22%) too high. In rev-vdW-DF2, 29 differences between them of over 0.2 eV (0.87 on average) were 58% off, and 86% had the right sign. So rev-vdW-DF2 missed our pass mark (0.2 eV and 25%, with differences under 50% off and 85% right in sign). RPBE met it. Trends between faces are barely tested. No measured case had a halogen, a precursor or a large ligand, or was on Mo or a silicide.", "A random 162 steps were searched again on PET-MAD alone, about three times as hard and from another seed. In rev-vdW-DF2 its top was over 0.1 eV lower (about 14% of a typical barrier) in 24, and that much higher in 11. Only 10 of the lower ones were converged saddles that lead to the products, and those were at most 0.5 eV lower.", "As a test of the program alone, VASP made r²SCAN+rVV10 single points on the same structures for 1099 steps of smaller fragments without spin. Its barriers differed from our DFT code's by a mean 0.004 eV (0.6% of their mean size), and by at most 0.03."], "outcome": "The top is a saddle that was converged on DFT's forces, with a negative curvature along its mode. DFT relaxations from its two sides gave the structures before and after it. Those could stop at 0.05 eV/Å, so either may be a shelf and no true minimum.", "top_above_the_reactants_eV": {"rev-vdW-DF2": 0.51, "r²SCAN+rVV10": 0.55, "optB88-vdW": 0.54, "RPBE": 0.45, "range": "0.10 eV, 20% of their mean size (0.04 eV without RPBE)"}, "reaction_energy_eV": {"rev-vdW-DF2": 0.07, "r²SCAN+rVV10": 0.09, "optB88-vdW": 0.12, "RPBE": 0.12, "range": "0.05 eV, of values near zero (0.05 eV without RPBE)", "signs": "agree"}, "rates": {"about": "By transition-state theory, at kT/h over the highest in free energy of the top and the two sides, with no tunnelling, diffusion or count of equivalent paths. Where two fragments meet, a constant is per site, and is to be multiplied by both coverages. The adsorbate's atoms vibrate harmonically on a rigid slab, with imaginary modes and those under 50 cm⁻¹ raised to that, which understates the entropy of what is loosely bound.", "°C": [200, 300, 400], "forward": {"rev-vdW-DF2_zero_point_change_to_the_top_eV": -0.2, "rev-vdW-DF2_prefactor_over_the_top_at_300_°C_per_s": "4.3e+13", "log10_rate_constant_per_s": {"rev-vdW-DF2": [10.2, 10.9, 11.4], "r²SCAN+rVV10": [9.7, 10.5, 11.1], "optB88-vdW": [9.8, 10.6, 11.1], "RPBE": [10.7, 11.4, 11.8], "range": [1.0, 0.9, 0.7], "range_without_RPBE": [0.5, 0.4, 0.3]}}, "backward": {"rev-vdW-DF2_zero_point_change_to_the_top_eV": -0.05, "rev-vdW-DF2_prefactor_over_the_top_at_300_°C_per_s": "7.6e+13", "log10_rate_constant_per_s": {"rev-vdW-DF2": [9.6, 10.4, 11.0], "r²SCAN+rVV10": [9.3, 10.2, 10.8], "optB88-vdW": [9.8, 10.6, 11.2], "RPBE": [10.7, 11.4, 11.8], "range": [1.4, 1.2, 1.0], "range_without_RPBE": [0.5, 0.4, 0.4]}}}, "in_rev-vdW-DF2": {"apart": {"CH2NH2*": "C to 1 Si; N to 1 Co", "CHNH2*": "C to 1 Co and 1 Si; N to 1 Si", "H*": "H to 1 Co and 1 Si"}, "along_the_path": {"before": {"eV_against_the_top_on_the_structures_mesh": -0.11, "parting_C1–H3_Å": 1.21, "bonded": "C to 1 Si; H to 1 Co"}, "top": {"eV_against_the_top_on_the_structures_mesh": 0.0, "parting_C1–H3_Å": 1.6, "bonded": "C to 1 Si; H to 1 Co"}, "after": {"eV_against_the_top_on_the_structures_mesh": -0.22, "parting_C1–H3_Å": 2.55, "bonded": "C to 1 Si; H to 1 Co and 1 Si"}}, "at_the_top": {"bonds_to_the_slab_Å": {"C1–Si(s)": [1.88], "H3–Co(s)": [1.57]}, "own_bonds_Å": {"C1–H2": 1.1, "C1–N4": 1.36, "N4–H5": 1.02, "N4–H6": 1.02}, "bader_charge_e": -0.53, "bader_charges_e": {"C1": -0.17, "H2": 0.07, "H3": -0.13, "N4": -1.09, "H5": 0.39, "H6": 0.39}, "work_function_eV": {"clean": 5.15, "with_it": 4.39}, "d_band_centre_of_the_bonded_atoms_when_clean_eV": -1.26, "largest_move_of_a_slab_atom_Å": 0.15, "wavenumbers_cm-1": "671i 70 92 247 300 438 518 563 581 953 1089 1253 1316 1586 1675 3010 3364 3502", "structure_Å": "C1 0.00 0.00 1.62; H2 0.61 -0.78 2.10; H3 1.38 0.55 1.02; N4 -0.52 0.92 2.48; H5 -1.20 1.59 2.11; H6 0.03 1.26 3.26; Si(s) -0.84 -0.47 0.01; Co(s) 1.16 0.69 -0.53"}}, "run_times": ["a search for a fragment's poses with the learned potential PET-MAD (114 atoms): 179 s on 16 vCPUs (AMD EPYC).", "a search for a step's saddles with the learned potential PET-MAD (114 atoms): 1,615 s on 16 vCPUs (AMD EPYC).", "rev-vdW-DF2 search for a saddle and its ends in our DFT code, with the learned potential PET-MAD choosing the steps (114 atoms): 1,024 s on 16 vCPUs (AMD EPYC).", "rev-vdW-DF2 relaxation of a slab in our DFT code (108 atoms): 32 s on 16 vCPUs (AMD EPYC).", "rev-vdW-DF2 single point on a slab in our DFT code, with a search for lower electronic states, 3 runs (108 to 114 atoms): 19 to 382 s each on 16 vCPUs (AMD EPYC).", "r²SCAN+rVV10 single point on a slab in our DFT code, with a search for lower electronic states, 2 runs (108 to 114 atoms): 115 to 301 s each on 16 vCPUs (AMD EPYC).", "optB88-vdW single point on a slab in our DFT code, with a search for lower electronic states, 2 runs (108 to 114 atoms): 45 to 74 s each on 16 vCPUs (AMD EPYC).", "RPBE single point on a slab in our DFT code, with a search for lower electronic states, 2 runs (108 to 114 atoms): 34 to 63 s each on 16 vCPUs (AMD EPYC).", "searches for saddles and their ends with a learned potential, and not DFT (114 atoms): 22 s on one shared H100.", "rev-vdW-DF2 force constants of an adsorbate by finite differences in our DFT code (114 atoms): 909 s on 16 vCPUs (AMD EPYC)."]}